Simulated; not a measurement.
{"formula": "Ba8SrSb6", "space_group": "R-3", "property": "lattice thermal conductivity", "of": {"temperature_K": 600}, "method": {"name": "the phonons' Boltzmann equation with three-phonon, four-phonon and isotope scattering, and wave-like tunnelling between branches, on forces from r²SCAN+rVV10", "program": "The DFT code, phono3py 4.13 and FourPhonon 1.3, with our own scripts for the force constants", "known_error": "In our test of r²SCAN near 300 K on 7 crystals with such strongly damped phonons, it was typically a factor of 1.4 from the measured value, and mostly too low."}, "notes": ["Ba and Sr are ordered here on sites with like surroundings, over which a real sample may mix them at random. The conductivity is the ordered model's. Scattering by disorder is left out, so the disordered alloy's may be several times lower, above all where it mixes unlike masses.", "The conductivity is a mean over directions, for the perfect lattice as it is at 0 K, whether or not that survives to this temperature.", "The force constants were fitted to the forces in 92 randomly displaced supercells, with Born charges found by perturbation theory with r²SCAN.", "The strongest bonds set the cubic forces' share, which says little of a loosely held atom.", "The carriers' medians are weighted by the heat that each mode carries, and that of the free path needn't be the product of the other two. These medians follow whichever modes still carry the heat, so more scattering can raise them.", "Branches are counted from the lowest at each wavevector.", "The phonons' mesh has 441 wavevectors, and a listed mode's share of the heat is that of all its equivalent wavevectors together. The modes nearest Γ also stand for the longer waves that the mesh misses, so their shares, and those of the lowest frequencies, depend on the mesh. The four-phonon rates are sampled at random, so the lifetime and share of a mode that is scattered mostly that way can be far off.", "Tunnelling between branches is in the conductivity, and is left out of the shares of the heat and of the medians.", "An element's sites are numbered in the order in which the structure lists them.", "Wavevectors q are in the reciprocal axes of the conventional cell.", "The values leave out spin–orbit coupling."], "caution": "Some of these results are doubtful; see the notes after them.", "structure": {"cell": {"a": 10.132, "c": 21.972}, "sites": [["Ba", "6c", 0, 0, 0.3337], ["Ba", "18f", 0.0012, 0.3323, 0.2324], ["Sr", "3a", 0, 0, 0], ["Sb", "18f", 0.0009, 0.3292, 0.0699]], "relaxed_in": "r²SCAN+rVV10", "starting_structure": "a calculated one from the Alexandria database"}, "values": {"conductivity_W_per_m_K": 0.54, "conductivity_by_axis_W_per_m_K": {"a": 0.56, "b": 0.56, "c": 0.49}, "isotopically_pure_conductivity_W_per_m_K": 0.54, "conductivity_in_100_nm_grains_W_per_m_K": 0.45, "conductivity_by_axis_within_one_100_nm_grain_W_per_m_K": {"a": 0.46, "b": 0.46, "c": 0.42}, "frequency_below_which_heat_is_carried_in_100_nm_grains_cm-1": {"50%": 28, "90%": 89}, "percent_of_heat_by_the_lowest_three_branches_in_100_nm_grains": 63, "lattice_thermal_diffusivity_mm2_per_s": 0.57, "isochoric_heat_capacity_MJ_per_m3_K": 0.95, "heat_carriers": {"median_free_path_nm": 15, "median_speed_km_per_s": 1.7, "median_lifetime_ps": 8.4, "percent_of_heat_capacity_that_carries_half_the_heat": 0.62}, "frequency_below_which_heat_is_carried_cm-1": {"50%": 23, "90%": 73}, "percent_of_heat_by_frequency_cm-1": {"0 to 10": 6, "10 to 20": 32, "20 to 30": 25, "30 to 40": 11, "40 to 50": 4, "50 to 60": 6, "60 to 70": 5, "70 to 80": 2, "80 to 90": 1, "90 to 100": 3, "over 100": 5}, "percent_of_heat_by_branch": {"1": 14, "2": 39, "3": 18, "4": 2, "5": 1, "6": 1, "7 to 45": 24}, "modes_that_carry_the_most_heat": [{"branch": 2, "at": "q = (1/7, 0, 0)", "equivalent_wavevectors": 6, "frequency_cm-1": 10, "speed_km_per_s": 1.9, "lifetime_ps": 93, "percent_of_heat": 14.6}, {"branch": 3, "at": "q = (1/7, 0, 0)", "equivalent_wavevectors": 6, "frequency_cm-1": 17, "speed_km_per_s": 3.1, "lifetime_ps": 11, "percent_of_heat": 4.3}, {"branch": 3, "at": "q = (1/7, 0, 1/3)", "equivalent_wavevectors": 6, "frequency_cm-1": 23, "speed_km_per_s": 3.1, "lifetime_ps": 9.7, "percent_of_heat": 3.4}, {"branch": 3, "at": "q = (0, 1/7, 1/3)", "equivalent_wavevectors": 6, "frequency_cm-1": 23, "speed_km_per_s": 3.1, "lifetime_ps": 9.5, "percent_of_heat": 3.3}, {"branch": 2, "at": "q = (2/7, 0, 0)", "equivalent_wavevectors": 6, "frequency_cm-1": 21, "speed_km_per_s": 1.9, "lifetime_ps": 29, "percent_of_heat": 3.0}, {"branch": 2, "at": "q = (0, 0, 1/3)", "equivalent_wavevectors": 2, "frequency_cm-1": 9, "speed_km_per_s": 1.8, "lifetime_ps": 59, "percent_of_heat": 2.6}, {"branch": 1, "at": "q = (0, 0, 1/3)", "equivalent_wavevectors": 2, "frequency_cm-1": 9, "speed_km_per_s": 1.8, "lifetime_ps": 59, "percent_of_heat": 2.6}, {"branch": 2, "at": "q = (1/7, 1/7, 0)", "equivalent_wavevectors": 6, "frequency_cm-1": 17, "speed_km_per_s": 1.8, "lifetime_ps": 16, "percent_of_heat": 1.7}], "heat_capacity_weighted_anharmonic_linewidth_percent_of_frequency": 7.5, "cubic_forces_at_classical_thermal_displacements_percent_of_harmonic": 28, "four_phonon_percent_of_heat_carrying_phonons_scattering": 21, "tunnelling_percent_of_conductivity": 32}, "ground_state": {"method": "r²SCAN+rVV10", "program": "dft", "energy_above_hull_meV_per_atom": 35, "magnetic_order": "none"}, "notes_on_the_results": {"notes": ["The conductivity would be 19% higher without four-phonon scattering, and unchanged in the relaxation-time approximation.", "Our own correction for the longest sound waves, which phono3py's mesh samples poorly, gives 11% of the conductivity.", "The grains' walls are taken to scatter every phonon. The conductivity in grains includes 0.17 W/(m K) of tunnelling, which was calculated again with the walls' scattering added to the modes' widths. The values by axis within one grain include tunnelling.", "Tunnelling isn't calculated again for the mean values without four-phonon scattering and with one isotope of each element, but is held at 0.17 W/(m K).", "By the fitted force constants, the lowest optical mode at Γ is 42 cm⁻¹, with 85% of its kinetic energy on Ba (49% on Ba1 and 36% on Ba2) and 15% on Sb; and the lowest mode of the waves that double the cell, at q = (1/2, 0, 1/2), is 28 cm⁻¹, with 67% of its kinetic energy on Ba (43% on Ba2 and 24% on Ba1) and 33% on Sb. Under 40 cm⁻¹ the fit can be off by tens of cm⁻¹, and can hide a weak instability. A mode can be low because its atoms are heavy, so these shares needn't show which atom is held most loosely.", "At 600 K its phonons are strongly damped. Heat then also shifts their frequencies, which is left out, and can change the value by a third or more.", "A separate calculation of its harmonic spectrum, by frozen waves, found no imaginary mode at its own wavevectors.", "The remaining notes are on the crystal's structure and ground state.", "In r²SCAN+rVV10, a gap as narrow as this crystal's is often half the real one, or less."]}, "run_times": {"this_property": ["Drawing of randomly displaced supercells: 1 s on 4 vCPUs (AMD EPYC).", "r²SCAN+rVV10 single point, 96 runs: from 24 s (45 atoms, 9 k-points) to 3.6 min (75 atoms, 24 k-points) on 16 vCPUs (AMD EPYC), summing to 1.9 h.", "r²SCAN DFPT permittivity and Born charges with their ground state (15 atoms, 4×4×4 k-mesh, further k-points of its own for the field's response): 93 s on 16 vCPUs (AMD EPYC).", "phono3py and FourPhonon, phonon Boltzmann transport with three-phonon scattering and randomly sampled four-phonon processes, after a fit of force constants to given forces (15 atoms, 441 three-phonon q-points): 4.8 min on 16 vCPUs (AMD EPYC).", "Together these used 32 vCPU-hours."]}}